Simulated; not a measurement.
{"formula": "KBaCrS4", "space_group": "P2_1/m", "property": "relaxed structure and formation energy", "method": {"name": "r²SCAN+rVV10", "program": "dft"}, "notes": ["A learned potential took the relaxation's first steps, and DFT finished it. No distortion of lower symmetry was looked for, except any that an order of spins or orbitals brings, so the crystal may be unstable against one.", "The hull is built from a list of measured and predicted phases of these elements, in the same method. Most of those were relaxed by a learned potential and then loosely by DFT, which in a few left the potential's cell as it was.", "In our tests the cohesive energies of 22 transition metals missed by 0.4 eV per atom on average, and a compound carries its elements' errors in proportion.", "The states at the Fermi level are averaged over about 0.1 eV.", "A label such as S1 counts that element's sites, in the structure's order.", "Our list of phases has no other structure of this formula, so none was compared.", "Without a U, r²SCAN+rVV10 can turn an insulating sulfide or selenide with moments into a metal, as r²SCAN did GaV₄S₈ in our tests, though most such metals had no gap in HSE06 either.", "r²SCAN+rVV10 can give a metal moments that are too large, or that the real one lacks, and can choose the wrong order."], "structure": {"cell": {"a": 6.587, "b": 6.569, "c": 9.041, "beta": 108.92}, "sites": [["K", "2e", 0.1743, 0.25, 0.4113], ["Ba", "2e", 0.2787, 0.25, 0.967], ["Cr", "2e", 0.6753, 0.25, 0.7756], ["S", "2e", 0.8302, 0.25, 0.0264], ["S", "2e", 0.8972, 0.25, 0.6527], ["S", "4f", 0.4721, 0.5048, 0.7209]], "relaxed_in": "r²SCAN+rVV10", "before_relaxation": {"source": "a calculated one from the Alexandria database", "space_group": "P2_1/m", "cell": {"a": 6.884, "b": 6.632, "c": 9.247, "beta": 105.77}, "sites": [["K", "2e", 0.2187, 0.25, 0.4386], ["Ba", "2e", 0.2678, 0.25, 0.9599], ["Cr", "2e", 0.6924, 0.25, 0.7889], ["S", "2e", 0.8352, 0.25, 0.0271], ["S", "2e", 0.9044, 0.25, 0.6598], ["S", "4f", 0.4988, 0.5039, 0.7415]]}}, "values": {"formation_energy_eV_per_atom": -1.365, "energy_above_hull_meV_per_atom": 95, "cohesive_energy_eV_per_atom": 4.11, "band_gap_eV": 0.0, "states_at_fermi_level_per_eV_per_atom": 0.36, "unenhanced_sommerfeld_coefficient_mJ_per_K2_per_mol_of_atoms": 0.84, "density_g_per_cm3": 3.2, "volume_Å3_per_atom": 26.43, "magnetic_order": "ferromagnetic", "kind_of_order_is_decided_in_this_method": true, "net_moment_μB_per_formula_unit": 1.0, "dimensions_of_bonding": 3, "is_polar": false, "nearest_neighbours_Å": {"Cr–S": 2.1, "Ba–S": 3.12, "K–S": 3.27}, "neighbours": {"K": "8 S at 3.27 to 3.48 Å", "Ba": "9 S at 3.12 to 3.50 Å", "Cr": "4 S (3 at 2.10 and 1 at 2.16 Å) [CrS₄ tetrahedron, angles 106 to 112°]", "S1": "1 Cr at 2.16 Å, 4 Ba (1 at 3.17, 2 at 3.37 and 1 at 3.50 Å) and 1 K at 3.48 Å", "S2": "1 Cr at 2.10 Å, 1 Ba at 3.12 Å and 3 K (1 at 3.27 and 2 at 3.34 Å)", "S3": "1 Cr at 2.10 Å, 2 Ba at 3.20 and 3.35 Å and 2 K at 3.30 and 3.35 Å"}, "shortest_distances_of_other_pairs_Å": {"Ba–Cr": 3.57, "K–Cr": 3.83}, "lowest_mixture_of_other_formulas": [{"formula": "KCrS2", "space_group": "R-3m", "share_of_atoms": 0.571, "formation_energy_eV_per_atom": -1.281, "structure_is_from": "the Materials Project"}, {"formula": "BaS3", "space_group": "P-42_1m", "share_of_atoms": 0.286, "formation_energy_eV_per_atom": -1.321, "structure_is_from": "the Materials Project"}, {"formula": "BaS", "space_group": "Fm-3m", "share_of_atoms": 0.143, "formation_energy_eV_per_atom": -2.448, "structure_is_from": "the Materials Project"}], "energy_above_that_mixture_meV_per_atom": 95}, "notes_on_the_results": {"notes": ["Through its 9 S, Ba shares faces with 2 Ba and 1 Cr, edges with 2 Ba and 3 Cr, and corners with 4 Ba. Through its 4 S, Cr shares a face with 1 Ba, and edges with 3 Ba. That count leaves out K.", "The formation energy is relative to bcc K, bcc Ba, antiferromagnetic bcc Cr and orthorhombic S₈."], "on_the_method": {"known_error": "On compounds with a large volume per atom in our tests, it missed measured formation enthalpies by 0.06 eV per atom and volumes by 1.7% on average. Its competing phases and elements may have used any of our builds. Put on one zero, their energies agreed within 0.13 meV per atom in nine of ten, but about one magnetic run in fifty ended in another state."}}, "run_times": {"relaxation_and_ground_state": ["The learned potential PET-OMat, first guess at the structure, which DFT may not use (14 atoms): 11 s on 4 vCPUs (AMD EPYC).", "r²SCAN+rVV10 single point (14 atoms, 24 k-points, spin-polarised): 23 s on 4 vCPUs (Intel Xeon).", "r²SCAN+rVV10 single point, 34 runs: from 6 s (14 atoms, 96 k-points, spin-polarised, light settings) to 5.8 min (56 atoms, 80 k-points, spin-polarised) on 16 vCPUs, summing to 19 min.", "r²SCAN+rVV10 relaxation, 5 runs (spin-polarised): from 11 s (14 atoms, 96 k-points, 2 steps) to 2.7 min (56 atoms, 30 k-points, 5 steps) on 16 vCPUs, summing to 6.1 min.", "r²SCAN+rVV10 single point with band energies, 2 runs (14 atoms, 320 k-points, spin-polarised): 60 s (bands at 176 k-points) and 70 s (bands at 34 k-points) on 16 vCPUs (Intel Xeon).", "Together these used 7.4 vCPU-hours."]}}